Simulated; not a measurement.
{"formula": "HfO2", "space_group": "P2_1/c", "property": "band gap's change with temperature", "method": {"name": "the non-adiabatic theory of Allen, Heine and Cardona, with r²SCAN's electrons and harmonic phonons from displaced atoms in a supercell", "program": "VASP 6.6.1, with our DFT code for the Born charges and the electronic permittivity; UPET 0.3.1 for the learned potentials; phonopy 4.13.0 to test the phonons; and our own scripts for the force constants, the longest polar waves and Fröhlich's estimate", "known_error": "In our tests on tetrahedral group IV, III–V and II–VI semiconductors, 12 slopes near 300 K were typically 12% off measurement, mostly too gentle, and 15 zero-point shifts 40% off (most against the values in Miglio et al., arXiv:2011.12765), mostly too large in size, but other crystals may err far more: in LiH the method missed nearly all of the gap's measured fall from 0 to 300 K."}, "notes": ["Each shift, and each change of the cell, is from the static crystal, whose atoms are at rest. A band edge's shift is positive upward in energy. The edges' wave vectors are the ground state's, and a real or warm crystal may order its valleys otherwise. Excitons, spin–orbit coupling and the phonons' anharmonicity are left out.", "The phonons were calculated in one supercell, of 48 atoms and with one wave vector for its electrons, and interpolated to a mesh of 16×14×14, with a correction for longer polar waves.", "A broadening of the levels by 20 meV leaves the polar phonons' part of the slope unsure by about 20%, and usually too steep.", "With Hf, spin–orbit coupling can change an edge and its shift.", "Fröhlich's binding, αħω, is what the field of the polar phonons alone would give a carrier at its band edge, and is only for comparison. Its mass is the square of the mean of √m over directions and over the edge's bands, a polar phonon's energy from the edge.", "A band edge's k is in the reciprocal vectors of the cell that is given.", "The remaining notes are on the crystal's structure and ground state.", "The gap in r²SCAN is typically 20 to 30% too narrow, by our tests."], "caution": "Some of these results are doubtful; see the notes after them.", "structure": {"cell": {"a": 5.114, "b": 5.181, "c": 5.296, "beta": 99.49}, "sites": [["Hf", "4e", 0.2238, 0.0419, 0.2919], ["O", "4e", 0.0521, 0.7424, 0.5214], ["O", "4e", 0.4302, 0.1665, 0.6558]], "relaxed_in": "r²SCAN", "starting_structure": "a measured one from the Crystallography Open Database"}, "values": {"slope_at_300_K_meV_per_K": null, "zero_point_shift_meV": null, "shift_at_300_K_meV": null, "change_from_0_to_300_K_meV": null, "band_gap_at_300_K_in_r²SCAN_eV": null, "by_vibrations_at_a_fixed_lattice": {"slope_at_300_K_meV_per_K": -0.49, "zero_point_shift_meV": -467, "shift_at_300_K_meV": -541}, "valence_edge_at_a_fixed_lattice": {"at": "Γ", "slope_at_300_K_meV_per_K": 0.36, "zero_point_shift_meV": 260, "shift_at_300_K_meV": 320}, "conduction_edge_at_a_fixed_lattice": {"at": "the zone-boundary point k = (0.5, 0, 0)", "slope_at_300_K_meV_per_K": -0.14, "zero_point_shift_meV": -206, "shift_at_300_K_meV": -222}, "frohlich_coupling": {"hole": 3.7, "electron": 2.8}, "frohlich_binding_meV": {"hole": 295, "electron": 220}, "frohlich_mass_m_e": {"hole": 3.0, "electron": 1.7}, "mean_electronic_permittivity": 4.5, "mean_static_permittivity": 17.2, "mean_polar_phonon_meV": 80, "mean_phonon_meV": 46, "rms_displacement_along_one_axis_pm": {"O": {"0 K": 5.2, "300 K": 7.0}, "Hf": {"0 K": 2.6, "300 K": 5.3}}}, "measured": ["The measured band gap is about 5.7 eV, at an unstated temperature, by optical absorption, on a film, taken here to be of the form with space group P2_1/c (Hildebrandt et al., arXiv:1111.2785, 2011).", "A measured gap includes the effects of vibrations and of spin–orbit coupling, which usually narrow it, and an optical one is lower again by the exciton's binding. Where the gap is indirect, a value that isn't said to be direct or indirect may be the lowest direct gap.", "Measured on HfO2 (phase not stated): electronic permittivity 4 (refractive index squared).", "Measured: static permittivity 18 (monoclinic, 298 K, approximate)."], "ground_state": {"method": "r²SCAN", "program": "our DFT code", "energy_above_hull_meV_per_atom": 0, "band_gap_eV": 4.59, "band_gap_with_spin_orbit_eV": 4.59, "magnetic_order": "none"}, "notes_on_the_results": {"notes": ["The crystal distorts, or has imaginary modes at rest or under a slight strain, in the learned potential PET-OMAD, which relaxes the structure in place of DFT.", "The thermal expansion is left out, since in the learned potential PET-MAD, which relaxes the structure in place of DFT, the crystal's phonons, averaged over its pulls and pushes, have an imaginary mode of 35i cm⁻¹.", "It may be unstable, or turn so under a slight strain, but a potential can also invent such a mode.", "Without the expansion there are no totals, and the values at a fixed lattice aren't those of a real crystal.", "Halving that mesh moves the shifts at 0 and 300 K by 3 and 7 meV, and the slope by 0.04 meV/K.", "In VASP's runs for the vibrations, the gap between the wave vectors of the ground state's edges is 4.54 eV before any shift."]}, "run_times": {"this_property": ["Our DFT code, r²SCAN single point (12 atoms, 72 k-points): 5 s on 4 vCPUs (AMD EPYC).", "Our DFT code, r²SCAN DFPT permittivity and Born charges with their ground state (12 atoms, 72 k-points, 288-point k-mesh for the field's response in a reduced basis): 1.9 min on 16 vCPUs (AMD EPYC).", "The learned potential PET-OMAD, relaxation, and quasi-harmonic phonons in supercells (12-atom unit cell): 3.1 min on 4 vCPUs (AMD EPYC).", "The learned potential PET-MAD, relaxation, and quasi-harmonic phonons in supercells (12-atom unit cell): 3.3 min on 4 vCPUs (AMD EPYC)."]}}